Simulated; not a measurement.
{"material": "amorphous SiO₂/largely crystalline HfO₂ with an oxide layer of Eu", "family": "dipole layers between amorphous silica and largely crystalline hafnia", "design": {"dopant": "Eu", "codopant": null, "share": 50}, "added_cations_1e14_per_cm2": {"Eu": 7.26}, "method": "Learned potentials made this structure. NEP89 quenched the two films, and PET-MAD relaxed them, and then, with every mass set to 25 u, melted the middle of the stack at 5000 K, held it at 3200 K for 4.5 ps, cooled it to 1400 K in 9 ps and then to 100 K, and relaxed it. r²SCAN in VASP at 420 eV (PAW, Γ point, dipole correction) then relaxed it for up to 12 steps, towards 0.12 eV/Å. Atoms tagged 0 stayed where the potentials put them, and those tagged 2 moved as one body. A threshold shift is the vacuum step of a blank, which is the same stack with a layer of HfO₂, less this stack's. The learned potential is poor for open 4f shells, so it melted Y in place of Eu, and only the DFT relaxation tells the two apart. There Eu is trivalent, with its 4f electrons held in the core, so their levels are left out of the gap. Our DFT code has no PAW file of Eu, Gd or Yb with 4f in the core, so VASP calculated these cells. The undoped ones are our DFT code's.", "check_against_measurements": "This method missed its check: for six elements, differences between mean shifts were 0.32 V off, where 0.25 was allowed and predicting no change gives 0.44. That supports a large change's direction, and not its size. The other quantities are unchecked. No measured shift was compared for Eu.", "limits": "There is no silicon channel, gate metal or fixed charge, and the layer was put at the interface by hand. The potentials have no explicit long-range electrostatics. PET-MAD's energies favour large dipoles more than r²SCAN's do, so it probably exaggerates differences between layers. The slab's free faces can set its gap. The melt's height is fixed by an assumed volume for each oxide, which the added thickness mostly repeats.", "note": "This is one small glass. Its step scatters from glass to glass by 0.6 to 1.2 V, depending on the layer, so only the mean of many is a prediction. A state's shares are of its weight inside VASP's PAW spheres, and another division would give other shares.", "zero_of_the_shifts": "The blank only adds HfO₂ to HfO₂, which should shift nothing, yet its vacuum step lies 0.26 ± 0.05 V from that of the stack with no layer, for an unknown cause. So the zero of these shifts is unsure by about that much, and those from the blank were mostly more negative than the measured ones.", "threshold_shift_of_all_cells_V": {"mean": -0.406, "standard_error": 0.071, "cells": 128, "mean_from_the_stack_with_no_layer": -0.141}, "r2SCAN": {"vacuum_step_hafnia_less_silica_eV": -0.054, "slab_gap_eV": 3.844, "highest_filled_state_shares": {"O": 0.84, "Si": 0.0, "Hf": 0.08, "Eu": 0.08}, "lowest_empty_state_shares": {"O": 0.37, "Si": 0.12, "Hf": 0.11, "Eu": 0.4}, "threshold_shift_V": -1.361, "largest_force_left_eV_per_angstrom": 0.267, "dopants": {"Eu": {"effective_coordination_number": 4.95, "oxygen_bond_angstrom": 2.29, "share_of_its_oxygens_on_Si": 0.34, "share_of_its_oxygens_on_Hf": 0.59}}, "Si_O_Si_bridges": 44, "oxygens_on_one_Si": 8, "O_O_bonds": 0}, "structure_from_the_learned_potentials": {"cell_angstrom": [10.5, 10.5, 29.0], "elements": "O O O O O Si Si O Si Si Si O Si Si O O O Si O Si Si O O Si Si Si O O O O O Si O O O O O O O O Si O O O Si O O O O O O O O Si O O O Si Si O Si Si Si O Si O Si O O O O O Hf O O O Hf O Hf O O O O O O O Hf O O O Hf Hf O O O O Hf O O O O O O Hf Hf O Hf O Hf O O Hf O O Hf Hf O O Hf O Hf O Hf O Hf O Hf O O Hf O Hf O O Hf O O O O O O O Hf Hf Eu O O Eu O Eu Eu O O Eu O O Eu O O O Eu Eu O O", "tags": "10101100000011110010110100110001001100111010000101011100101101001011011021122222121211221221222121211111111222211122211221121112221212122121121111111111111111111111", "positions_angstrom": [[1.112, 8.169, 8.94], [6.463, 9.793, 5.13], [8.175, 5.543, 12.306], [7.145, 3.904, 5.51], [2.21, 4.196, 12.316], [9.484, 0.807, 8.924], [5.062, 9.721, 5.968], [4.737, 3.018, 6.054], [2.286, 0.317, 6.047], [1.471, 7.931, 7.316], [6.609, 5.971, 8.403], [3.157, 4.156, 7.784], [1.918, 5.635, 11.646], [9.545, 4.916, 11.684], [2.34, 5.429, 10.074], [5.58, 5.245, 12.179], [5.326, 6.929, 8.028], [5.747, 4.28, 6.245], [0.326, 5.901, 11.771], [3.699, 2.698, 7.243], [0.402, 8.864, 10.274], [6.782, 3.004, 12.869], [3.79, 0.089, 5.411], [2.728, 3.11, 13.386], [8.681, 3.822, 6.078], [6.807, 9.943, 8.397], [0.048, 10.469, 9.829], [4.143, 8.776, 11.49], [4.597, 8.189, 5.858], [6.177, 4.528, 7.796], [0.676, 4.201, 8.422], [4.068, 2.122, 9.986], [8.748, 3.639, 7.698], [8.982, 10.395, 5.19], [9.811, 3.583, 12.558], [6.799, 5.969, 9.993], [1.889, 9.407, 6.759], [8.011, 6.479, 7.682], [9.785, 2.26, 9.654], [7.882, 0.557, 9.016], [2.171, 4.177, 9.074], [4.516, 2.015, 8.462], [7.141, 5.359, 15.49], [9.978, 0.842, 7.407], [9.97, 1.032, 5.791], [5.452, 10.163, 7.507], [8.366, 7.775, 5.367], [2.528, 2.781, 9.936], [2.732, 6.909, 7.064], [1.536, 9.094, 11.459], [0.962, 0.732, 5.183], [5.102, 3.144, 10.687], [4.115, 0.649, 10.603], [2.797, 8.497, 12.361], [9.45, 2.54, 5.431], [2.49, 1.681, 6.921], [6.718, 7.689, 12.102], [7.912, 9.303, 5.708], [5.155, 9.915, 10.994], [6.121, 9.386, 9.762], [9.066, 6.73, 6.422], [6.779, 6.217, 11.609], [4.341, 6.862, 6.719], [4.889, 5.607, 5.814], [5.479, 3.642, 12.176], [9.337, 5.275, 5.74], [9.723, 3.74, 8.946], [6.151, 0.007, 12.108], [0.046, 7.358, 6.752], [4.332, 2.94, 13.115], [9.228, 4.693, 10.113], [7.828, 9.237, 7.342], [9.57, 9.342, 22.33], [1.064, 6.882, 19.407], [4.514, 1.316, 15.572], [0.183, 0.593, 22.051], [6.902, 7.592, 23.421], [5.75, 2.342, 23.861], [4.311, 2.34, 22.341], [2.942, 9.334, 23.803], [6.757, 7.181, 18.412], [0.498, 5.843, 23.867], [7.105, 0.207, 17.591], [5.751, 5.846, 23.861], [9.717, 0.699, 18.185], [3.673, 7.72, 18.054], [6.902, 4.093, 23.427], [2.941, 5.837, 23.815], [9.519, 7.758, 17.965], [0.184, 4.091, 22.054], [9.568, 2.343, 22.333], [2.798, 7.681, 19.759], [2.905, 0.591, 21.856], [5.431, 4.09, 22.045], [2.942, 2.333, 23.82], [7.665, 2.15, 15.412], [9.569, 5.843, 22.329], [9.369, 2.394, 20.172], [0.499, 2.34, 23.87], [1.157, 5.961, 16.523], [6.943, 2.157, 19.431], [4.213, 2.338, 20.266], [1.951, 9.424, 16.623], [2.444, 4.358, 16.65], [10.463, 5.903, 18.174], [3.79, 3.547, 17.927], [8.306, 0.323, 16.006], [5.432, 7.589, 22.035], [4.313, 5.839, 22.34], [2.908, 7.578, 21.855], [8.189, 2.346, 23.799], [8.194, 7.784, 19.672], [1.392, 4.37, 18.59], [3.767, 5.796, 20.186], [1.65, 7.588, 23.44], [1.649, 4.088, 23.446], [8.158, 4.092, 21.842], [1.68, 9.615, 19.304], [5.944, 6.054, 16.856], [8.158, 0.597, 21.842], [6.899, 0.593, 23.424], [6.503, 4.427, 18.205], [0.278, 9.396, 17.79], [8.19, 9.343, 23.791], [3.049, 3.916, 19.768], [1.354, 2.266, 16.826], [8.127, 0.525, 19.633], [2.906, 4.08, 21.862], [0.5, 9.34, 23.868], [4.315, 9.339, 22.333], [4.114, 9.298, 20.257], [1.651, 0.588, 23.442], [4.231, 0.516, 18.173], [0.186, 7.593, 22.046], [7.928, 3.958, 19.534], [5.751, 9.342, 23.854], [8.19, 5.846, 23.793], [9.448, 9.37, 20.153], [8.16, 7.59, 21.839], [6.934, 9.402, 19.838], [8.985, 5.832, 19.993], [5.429, 0.592, 22.039], [0.24, 2.5, 18.493], [3.049, 0.543, 19.745], [2.416, 0.767, 15.517], [7.341, 10.006, 14.545], [1.712, 2.135, 19.759], [8.099, 9.32, 12.444], [9.522, 8.378, 10.888], [3.208, 7.694, 15.895], [5.467, 9.094, 18.165], [2.672, 6.846, 12.356], [9.369, 0.531, 12.714], [0.265, 1.588, 11.84], [1.996, 1.671, 13.27], [9.369, 4.036, 18.055], [5.524, 2.198, 17.671], [5.375, 7.911, 16.185], [2.879, 8.984, 13.893], [2.49, 3.618, 14.853], [5.972, 1.165, 14.018], [8.122, 3.97, 14.298], [4.009, 5.58, 16.243], [10.011, 9.909, 15.986]]}, "structure_after_r2SCAN": {"cell_angstrom": [10.5, 10.5, 29.0], "elements": "O O O O O Si Si O Si Si Si O Si Si O O O Si O Si Si O O Si Si Si O O O O O Si O O O O O O O O Si O O O Si O O O O O O O O Si O O O Si Si O Si Si Si O Si O Si O O O O O Hf O O O Hf O Hf O O O O O O O Hf O O O Hf Hf O O O O Hf O O O O O O Hf Hf O Hf O Hf O O Hf O O Hf Hf O O Hf O Hf O Hf O Hf O Hf O O Hf O Hf O O Hf O O O O O O O Hf Hf Eu O O Eu O Eu Eu O O Eu O O Eu O O O Eu Eu O O", "tags": "10101100000011110010110100110001001100111010000101011100101101001011011021122222121211221221222121211111111222211122211221121112221212122121121111111111111111111111", "positions_angstrom": [[1.126, 8.167, 8.922], [6.463, 9.793, 5.13], [8.192, 5.538, 12.285], [7.145, 3.904, 5.51], [2.281, 4.111, 12.16], [9.46, 0.806, 8.914], [5.062, 9.721, 5.968], [4.737, 3.018, 6.054], [2.286, 0.317, 6.047], [1.471, 7.931, 7.316], [6.609, 5.971, 8.403], [3.157, 4.156, 7.784], [1.943, 5.586, 11.614], [9.55, 4.912, 11.657], [2.345, 5.441, 10.028], [5.596, 5.185, 12.2], [5.326, 6.929, 8.028], [5.747, 4.28, 6.245], [0.354, 5.862, 11.772], [3.699, 2.698, 7.243], [0.386, 8.818, 10.246], [6.788, 2.912, 12.913], [3.79, 0.089, 5.411], [2.693, 3.099, 13.368], [8.681, 3.822, 6.078], [6.807, 9.943, 8.397], [-0.021, 10.414, 9.813], [4.123, 8.71, 11.404], [4.597, 8.189, 5.858], [6.177, 4.528, 7.796], [0.676, 4.201, 8.422], [4.06, 2.078, 9.994], [8.748, 3.639, 7.698], [8.982, 10.395, 5.19], [9.84, 3.54, 12.459], [6.796, 5.924, 9.986], [1.889, 9.407, 6.759], [8.011, 6.479, 7.682], [9.789, 2.249, 9.632], [7.854, 0.588, 8.985], [2.172, 4.159, 9.068], [4.516, 2.015, 8.462], [7.314, 5.145, 15.464], [9.978, 0.842, 7.407], [9.97, 1.032, 5.791], [5.452, 10.163, 7.507], [8.366, 7.775, 5.367], [2.516, 2.737, 9.887], [2.732, 6.909, 7.064], [1.518, 9.056, 11.423], [0.962, 0.732, 5.183], [5.043, 3.068, 10.794], [4.146, 0.587, 10.571], [2.794, 8.451, 12.296], [9.45, 2.54, 5.431], [2.49, 1.681, 6.921], [6.64, 7.638, 12.061], [7.912, 9.303, 5.708], [5.174, 9.84, 10.972], [6.143, 9.337, 9.735], [9.066, 6.73, 6.422], [6.773, 6.157, 11.607], [4.341, 6.862, 6.719], [4.889, 5.607, 5.814], [5.473, 3.587, 12.272], [9.337, 5.275, 5.74], [9.726, 3.736, 8.941], [6.184, -0.112, 12.094], [0.046, 7.358, 6.752], [4.328, 3.013, 13.29], [9.229, 4.708, 10.084], [7.828, 9.237, 7.342], [9.689, 8.967, 22.211], [1.176, 6.52, 19.378], [4.41, 1.09, 15.483], [0.301, 0.217, 21.931], [7.02, 7.216, 23.302], [5.869, 1.967, 23.741], [4.429, 1.965, 22.222], [3.061, 8.958, 23.684], [6.904, 6.815, 18.317], [0.616, 5.467, 23.747], [7.268, -0.123, 17.55], [5.869, 5.47, 23.741], [9.829, 0.366, 18.084], [3.806, 7.227, 17.953], [7.021, 3.718, 23.307], [3.059, 5.462, 23.695], [9.658, 7.407, 17.86], [0.302, 3.715, 21.934], [9.686, 1.967, 22.214], [2.931, 7.28, 19.659], [3.024, 0.215, 21.736], [5.549, 3.715, 21.925], [3.06, 1.957, 23.7], [7.698, 1.888, 15.483], [9.687, 5.467, 22.21], [9.517, 2.05, 20.063], [0.617, 1.964, 23.751], [1.344, 5.689, 16.549], [7.1, 1.815, 19.391], [4.324, 1.963, 20.142], [2.04, 8.956, 16.576], [2.515, 4.016, 16.584], [10.586, 5.56, 18.142], [3.866, 3.222, 17.862], [8.466, 0.097, 15.995], [5.55, 7.213, 21.916], [4.432, 5.463, 22.221], [3.026, 7.203, 21.735], [8.308, 1.971, 23.679], [8.32, 7.428, 19.576], [1.475, 4.014, 18.534], [3.881, 5.412, 20.09], [1.769, 7.212, 23.32], [1.767, 3.712, 23.327], [8.277, 3.717, 21.722], [1.79, 9.244, 19.187], [6.038, 5.713, 16.798], [8.276, 0.221, 21.722], [7.018, 0.218, 23.304], [6.633, 4.087, 18.146], [0.389, 9.043, 17.721], [8.308, 8.968, 23.672], [3.134, 3.537, 19.676], [1.413, 2.027, 16.669], [8.255, 0.167, 19.553], [3.024, 3.705, 21.743], [0.618, 8.965, 23.748], [4.434, 8.963, 22.213], [4.216, 8.911, 20.135], [1.769, 0.213, 23.322], [4.304, 0.151, 18.071], [0.305, 7.218, 21.926], [8.07, 3.606, 19.451], [5.869, 8.967, 23.734], [8.309, 5.471, 23.674], [9.583, 9.013, 20.018], [8.279, 7.215, 21.719], [7.081, 9.038, 19.758], [9.126, 5.473, 19.893], [5.547, 0.217, 21.92], [0.346, 2.167, 18.387], [3.15, 0.162, 19.643], [2.34, 0.314, 15.355], [7.408, 9.774, 14.61], [1.835, 1.743, 19.599], [8.156, 9.161, 12.524], [9.524, 8.272, 10.836], [3.279, 7.25, 15.765], [5.573, 8.739, 18.062], [2.679, 6.801, 12.347], [9.344, 0.52, 12.809], [0.29, 1.519, 11.803], [2.065, 1.614, 13.188], [9.483, 3.691, 17.951], [5.638, 1.898, 17.643], [5.471, 7.528, 16.061], [2.873, 8.972, 13.81], [2.128, 3.764, 14.68], [5.992, 0.991, 14.058], [8.312, 3.687, 14.34], [4.164, 5.119, 16.111], [10.235, 9.768, 15.869]]}, "run_times": ["melt and quench of 2 cells with the learned potential PET-MAD, 64 runs (164 atoms): 2,331 to 5,099 s each on 4 vCPUs (AMD EPYC, Intel Xeon).", "r²SCAN relaxation in VASP, 128 runs (164 atoms): 930 to 4,250 s each on 16 vCPUs (AMD EPYC, Intel Xeon).", "HSE06 single point in VASP, 4 runs (164 atoms): 1,273 to 1,551 s each on 16 vCPUs (AMD EPYC)."]}